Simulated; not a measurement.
{"formula": "Mg2AgAl3", "space_group": "R-3m", "property": "orbital make-up of the electronic states", "method": {"name": "r²SCAN, with Löwdin's projections of the states", "program": "our DFT code", "known_error": "In our tests on 61 crystals, our DFT code and VASP agreed within 0.05 eV on a centre and 1 point on a share nine times in ten, but another choice of orbitals often changes a share by 10 to 60% of itself, and typically moves a centre by 0.1 eV, or by 0.3 for an early metal's d and 0.7 for a metal's p."}, "notes": ["Our DFT code projects the states on free atoms' orbitals, made orthogonal by Löwdin's method, and our own script averages over energy, so counts and shares are approximate.", "A shell's centre is the mean energy of the middle 80% of its filled states, over all its element's atoms, and its marks are the means around their 10% and 90% points. Its count includes its share of the bonds, so a formally empty shell has one too.", "Energies are from the Fermi level, and states are counted down to −12 eV, or −17 for Al 3p. A shell may have gaps between its marks, so its centre is a mean and needn't be a level. Weight in a distant band can pull a mark far out, and the centre too.", "Densities of states are of both spins, and are converged to about 5%, except beside narrow peaks and in dips. Those at the Fermi level are averaged over about 0.1 eV, so beside a steep edge they take in its tail."], "caution": "Some of these results are doubtful; see the notes after them.", "structure": {"cell": {"a": 5.411, "c": 12.939}, "sites": [["Mg", "6c", 0, 0, 0.3756], ["Ag", "3a", 0, 0, 0], ["Al", "9d", 0.5, 0, 0.5]], "relaxed_in": "r²SCAN", "starting_structure": "a calculated one from the Alexandria database"}, "values": {"filled_shells": {"Ag 4d": {"electrons_per_atom": 9.7, "centre_eV": -6.31, "lower_mark_eV": -7.0, "upper_mark_eV": -5.1}, "Al 3p": {"electrons_per_atom": 2.8, "centre_eV": -3.77, "lower_mark_eV": -7.6, "upper_mark_eV": -0.8}}, "states_at_the_fermi_level_per_eV_per_atom": 0.38, "mean_states_per_eV_per_atom_in_ranges_from_the_fermi_level": {"−1.5 to 0 eV": 0.31, "−0.3 to 0 eV": 0.36, "0 to 0.3 eV": 0.36, "0 to 1.5 eV": 0.37}, "shares_at_the_fermi_level_percent": {"Al 3p": 47, "Ag 4d": 3, "the rest": 50}, "states_at_the_fermi_level_per_eV_per_atom_of_its_element": {"Ag 4d": 0.068, "Al 3p": 0.35}}, "ground_state": {"method": "r²SCAN", "program": "our DFT code", "energy_above_hull_meV_per_atom": 40, "magnetic_order": "none"}, "notes_on_the_results": {"notes": ["Within 1.5 eV of the Fermi level the density of states, per eV and atom and averaged over about 0.1 eV, is highest (0.44) at +0.55 eV. Within 1.5 eV of the Fermi level it is lowest (0.23) at −1.05 eV.", "The rest of the states lies in shells that aren't named, such as most elements' outer s, or in no orbital, as between the atoms. At the Fermi level it is so large that the named shells are a poor description. Most metals' empty p shells aren't projected on, so their neighbours' counts and shares take in part of that weight.", "The remaining notes are on the crystal's structure and ground state.", "Another structure of this formula, one built by analogy with a form of Ce₂AgAl₃, in space group P6_3/mmc, lies 31 meV per atom below the crystal."]}, "run_times": {"this_property": ["Our DFT code, r²SCAN single point with density of states (6 atoms, 8×8×8 k-mesh, 15×15×15 k-mesh for the density of states): 9 s on 16 vCPUs (AMD EPYC)."]}}